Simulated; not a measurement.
{"molecule": "Mo(NtBu)Me", "what": "The cross section and rate for the ionisation of (tert-butylimido)(methyl)molybdenum by electrons, with its polarisability, in the gas", "formula": "C5H12MoN", "ligands": {"NtBu": "tert-butylimido", "Me": "methyl"}, "about": "Each species is calculated as one molecule in vacuum, in its lowest form found. Molecules are chosen to fill series, and some have never been made.", "series": ["The ions of Mo(NtBu)X, in the gas", "The ions of Mo(NtBu)ₙMe, in the gas", "The ions of Mo(NtBu)Meₙ, in the gas"], "method": {"structure": "The lowest form found of the neutral, a quartet, from starts that the learned potential OrbMol-v2 proposed. It was relaxed in ωB97X-D3(BJ), in PySCF.", "cross_section": "The binary-encounter-Bethe (BEB) model of Kim and Rudd (Phys. Rev. A 50, 3954), a formula with no fitted constant, on the binding and kinetic energies of Hartree–Fock orbitals from PySCF 2.15.1. Those are in def2-TZVP. The level with the largest share (97%) of the orbital that ωB97X-D3(BJ)'s ion lacks is moved to ωB97M-V's vertical ionisation energy, as is any that lies above that, and the others keep Hartree–Fock's energies, which are often too deep. The rates depend strongly on those levels, so they're rougher than the peak. It's the total over all the ions that a collision gives, but leaves out excitation followed by autoionisation. Orbitals of like energies are listed together. Atoms beyond Ne have that basis uncontracted, and SBKJC core potentials, after Huo and Kim (Chem. Phys. Lett. 319, 576). Ionisation from those cores is left out.", "on_G₀W₀'s_levels": "The same sum, on ωB97X-D3(BJ)'s orbitals in that basis, with their binding energies from PySCF's G₀W₀ (density-fitted, by analytic continuation), and with no level moved. Each estimates a band of the photoelectron spectrum, without spin–orbit coupling, though beyond about 20 eV a real band often breaks up into satellites. Levels that DFT puts deeper than 40 eV only keep DFT's energies, and are marked so. A level's make-up is Löwdin's, in the free atoms' orbitals. Each spin has levels of its own, which only roughly stand for the ion's multiplets.", "dipole_and_polarisability": "ωB97M-V without its VV10 term, in PySCF, with all electrons in x2c-TZVPPall and diffuse functions. The polarisability is the electronic part alone, from the dipole in small static fields."}, "checks_against_measurements": ["On 1 measured peak cross section of a transition metal's compound, BEB on Hartree–Fock's levels is off by 0.30 Å² (2.0%), but that is too few to judge. BEB on G₀W₀'s levels is off by 9.7%.", "The rates, and the cross sections away from the peak, aren't checked.", "On 23 measured first photoelectron bands of transition metals' compounds (mostly closed shells), G₀W₀ is off by a mean of 0.25 eV (2.6%) and at most 0.7 eV, which passes the limit of 5% that was set beforehand. Their deeper levels aren't checked.", "On 16 measured polarisabilities (of hydrides, halides, three metallocenes and OsO4), ωB97M-V is off by a mean of 0.31 Å³ (3.6%), which passes the limit of 6% that was set beforehand, as do its trends. It had no case like this one, so this counts as unchecked."], "doubts": ["Some of these results are doubtful; see the notes after them."], "vertical_ionisation_energy_eV": {"ωB97M-V": 7.2, "PBE0-D3(BJ)": 7.24, "r²SCAN-D4": 7.26, "B2GP-PLYP-D3(BJ)": 7.33, "CCSD(T)": 7.29}, "Hartree–Fock_orbitals_[binding_eV,kinetic_eV,electrons]": [[8.1, 30.6, 1, "moved to the ionisation energy"], [8.6, 35.8, 1], [10.0, 33.8, 1], [10.1, 48.3, 1], [10.8, 48.8, 2], [11.4, 43.3, 2], [11.8, 43.3, 1], [13.1, 33.5, 2], [13.6, 34.3, 4], [14.0, 26.4, 3], [14.0, 29.2, 3], [14.9, 27.0, 3], [15.1, 28.0, 1], [16.5, 27.0, 3], [16.8, 28.8, 1], [17.0, 32.7, 2], [19.9, 42.0, 2], [23.9, 32.7, 2], [25.5, 34.8, 4], [25.8, 47.4, 1], [27.4, 47.1, 1], [31.0, 39.8, 1], [32.2, 46.9, 1], [46.2, 51.2, 2], [48.4, 48.8, 1], [52.9, 49.3, 3], [78.9, 33.1, 1], [83.4, 32.4, 1], [305.3, 435.9, 10], [423.1, 602.0, 2]], "BEB_cross_section_Å²": {"8 eV": 0.118, "10 eV": 0.541, "12 eV": 1.36, "15 eV": 3.31, "20 eV": 7.87, "30 eV": 14.3, "50 eV": 19.5, "70 eV": 20.6, "100 eV": 20.0, "200 eV": 15.9, "500 eV": 9.35, "1000 eV": 5.67}, "its_peak": {"eV": 74, "Å²": 20.6}, "BEB_rate_coefficient_for_Maxwellian_electrons_m³_per_s": {"kT = 2 eV": {"value": 8.2e-16, "with_the_methods'_highest_and_lowest_ionisation_energies": [7.9e-16, 8.2e-16]}, "kT = 3 eV": {"value": 5.2e-15, "with_the_methods'_highest_and_lowest_ionisation_energies": [5.1e-15, 5.2e-15]}, "kT = 5 eV": {"value": 3e-14, "with_the_methods'_highest_and_lowest_ionisation_energies": [3e-14, 3e-14]}, "kT = 10 eV": {"value": 1.5e-13, "with_the_methods'_highest_and_lowest_ionisation_energies": [1.5e-13, 1.5e-13]}}, "on_G₀W₀'s_levels": {"G₀W₀_levels_[binding_eV,kinetic_eV,electrons,make-up]": [[7.4, 33.5, 1, "43% Mo 4d, 40% Mo 5s"], [8.0, 42.2, 1, "51% Mo 4d, 22% C 2p"], [8.2, 51.8, 1, "94% Mo 4d"], [8.9, 38.2, 1, "51% C 2p, 33% N 2p"], [9.3, 43.8, 1, "44% Mo 4d, 31% C 2p"], [9.7, 44.1, 1, "52% N 2p, 24% Mo 4d"], [10.0, 42.2, 1, "38% C 2p, 29% Mo 4d"], [10.0, 44.1, 1, "40% Mo 4d, 39% N 2p"], [10.4, 42.7, 1, "39% C 2p, 35% Mo 4d"], [12.2, 34.0, 4, "60% C 2p, 27% H 1s"], [12.5, 39.2, 2, "44% C 2p, 23% H 1s"], [13.2, 28.0, 4, "56% C 2p, 38% H 1s"], [13.3, 25.4, 2, "56% C 2p, 38% H 1s"], [13.9, 27.5, 4, "57% C 2p, 34% H 1s"], [15.2, 27.6, 4, "65% C 2p, 24% H 1s"], [15.4, 33.7, 2, "48% C 2p"], [17.6, 42.7, 2, "30% C 2p, 22% H 1s"], [21.0, 33.6, 2, "52% C 2s, 41% H 1s"], [22.3, 35.6, 4, "47% C 2s, 32% H 1s"], [22.7, 48.5, 2, "32% N 2s, 24% C 2s"], [26.6, 42.8, 2, "47% C 2s, 22% N 2s"], [43.3, 50.8, 2, "99% Mo 4p", "DFT's"], [44.9, 49.1, 1, "94% Mo 4p", "DFT's"], [46.0, 49.8, 3, "98% Mo 4p", "DFT's"], [71.1, 33.2, 1, "96% Mo 4s", "DFT's"], [72.9, 33.0, 1, "96% Mo 4s", "DFT's"], [279.3, 435.5, 10, "99% C 1s", "DFT's"], [391.8, 601.3, 2, "100% N 1s", "DFT's"]], "BEB_cross_section_Å²": {"8 eV": 0.0759, "10 eV": 0.817, "12 eV": 2.1, "15 eV": 4.93, "20 eV": 10.4, "30 eV": 17.6, "50 eV": 23.0, "70 eV": 24.0, "100 eV": 23.1, "200 eV": 18.1, "500 eV": 10.5, "1000 eV": 6.35}, "its_peak": {"eV": 70, "Å²": 24.0}, "BEB_rate_coefficient_for_Maxwellian_electrons_m³_per_s": {"kT = 2 eV": 1.2e-15, "kT = 3 eV": 7.4e-15, "kT = 5 eV": 4e-14, "kT = 10 eV": 1.8e-13}, "agreement": "Its first level, at 7.44 eV, is 3% above ωB97M-V's vertical ionisation energy. Its peak is 16% above that on Hartree–Fock's levels, and its rate at kT = 3 eV is 41% above theirs."}, "in_ωB97M-V": {"dipole_moment_D": 0.38, "mean_polarisability_Å³": 19.0}, "atoms_in_ωB97X-D3(BJ)_Å": "Mo 0.000 0.000 0.000; C 1.576 2.624 -1.707; C 0.206 2.131 -2.194; C -0.838 3.251 -2.084; C 0.299 1.623 -3.639; N -0.244 1.025 -1.363; H 1.936 3.461 -2.327; H 2.317 1.810 -1.759; H 1.513 2.966 -0.662; H -0.920 3.599 -1.043; H -1.826 2.888 -2.406; H -0.553 4.107 -2.717; H -0.679 1.248 -3.977; H 0.617 2.434 -4.314; H 1.028 0.802 -3.711; C 1.549 -0.101 1.501; H 2.032 -1.099 1.509; H 1.133 0.055 2.517; H 2.349 0.646 1.360", "notes_on_the_results": {"doubts": ["In the reference determinant of B2GP-PLYP-D3(BJ), Mo(NtBu)Me⁺ at the neutral's structure is a mixture of spins (⟨S²⟩ is 2.36, against 2.00 for a pure triplet), which makes B2GP-PLYP-D3(BJ) less sure."]}, "run_times": ["ωB97X-D3(BJ) relaxations of a neutral species, with its vibrations, and its single points in four functionals and with spin–orbit coupling, and its ions at that structure, its Hartree–Fock orbitals and its dipole in small fields, in PySCF (19 atoms): 2,352 s on 8 vCPUs (AMD EPYC).", "ωB97X-D3(BJ) single points of a neutral and its cation, with the neutral's Hartree–Fock orbitals and G0W0 levels, in PySCF (19 atoms): 179 s on 8 vCPUs (Intel Xeon)."]}